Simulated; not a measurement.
{"formula": "RhPtAl", "space_group": "I4mm", "property": "orbital make-up of the electronic states", "method": {"name": "r²SCAN, with Löwdin's projections of the states", "program": "our DFT code", "known_error": "In our tests on 61 crystals, our DFT code and VASP agreed within 0.05 eV on a centre and 1 point on a share nine times in ten, but another choice of orbitals often changes a share by 10 to 60% of itself, and typically moves a centre by 0.1 eV, or by 0.3 for an early metal's d and 0.7 for a metal's p."}, "notes": ["Our DFT code projects the states on free atoms' orbitals, made orthogonal by Löwdin's method, and our own script averages over energy, so counts and shares are approximate.", "A shell's centre is the mean energy of the middle 80% of its filled states, over all its element's atoms, and its marks are the means around their 10% and 90% points. Its count includes its share of the bonds, so a formally empty shell has one too.", "Energies are from the Fermi level, and states are counted down to −12 eV, or −17 for Al 3p. A shell may have gaps between its marks, so its centre is a mean and needn't be a level. Weight in a distant band can pull a mark far out, and the centre too.", "Densities of states are of both spins, and are converged to about 5%, except beside narrow peaks and in dips. Those at the Fermi level are averaged over about 0.1 eV, so beside a steep edge they take in its tail.", "The rest of the states lies in shells that aren't named, such as most elements' outer s, or in no orbital, as between the atoms. Most metals' empty p shells aren't projected on, so their neighbours' counts and shares take in part of that weight.", "These states are calculated without spin–orbit coupling, which would split Pt 5d."], "caution": "The crystal's structure or ground state is in some doubt; see the notes after the results.", "structure": {"cell": {"a": 2.856, "c": 10.314}, "sites": [["Rh", "2a", 0, 0, 0], ["Pt", "2a", 0, 0, 0.3032], ["Al", "2a", 0, 0, 0.6455]], "relaxed_in": "r²SCAN", "starting_structure": "a calculated one from the Alexandria database"}, "values": {"filled_shells": {"Rh 4d": {"electrons_per_atom": 8.4, "centre_eV": -2.39, "lower_mark_eV": -4.9, "upper_mark_eV": -0.5}, "Pt 5d": {"electrons_per_atom": 9.0, "centre_eV": -3.69, "lower_mark_eV": -5.9, "upper_mark_eV": -1.2}, "Al 3p": {"electrons_per_atom": 2.1, "centre_eV": -4.73, "lower_mark_eV": -8.1, "upper_mark_eV": -1.4}}, "states_at_the_fermi_level_per_eV_per_atom": 0.44, "mean_states_per_eV_per_atom_in_ranges_from_the_fermi_level": {"−1.5 to 0 eV": 1.0, "−0.3 to 0 eV": 0.57, "0 to 0.3 eV": 0.41, "0 to 1.5 eV": 0.34}, "shares_at_the_fermi_level_percent": {"Rh 4d": 51, "Pt 5d": 27, "Al 3p": 11, "the rest": 11}, "states_at_the_fermi_level_per_eV_per_atom_of_its_element": {"Rh 4d": 0.67, "Pt 5d": 0.35, "Al 3p": 0.14}}, "ground_state": {"method": "r²SCAN", "program": "our DFT code", "energy_above_hull_meV_per_atom": 64, "magnetic_order": "none"}, "notes_on_the_results": {"notes": ["Within 1.5 eV of the Fermi level the density of states, per eV and atom and averaged over about 0.1 eV, is highest (1.51) at −0.70 eV. It stays above half of that from −1.33 to −0.23 eV. Within 1.5 eV of the Fermi level it is lowest (0.22) at +1.35 eV.", "The remaining notes are on the crystal's structure and ground state.", "Another structure of this formula, one built by analogy with a form of LaPtAl, in space group Pnma, lies 55 meV per atom below the crystal."]}, "run_times": {"this_property": ["Our DFT code, r²SCAN single point with density of states (3 atoms, 13×13×13 k-mesh, 24×24×24 k-mesh for the density of states): 48 s on 4 vCPUs (Intel Xeon)."]}}